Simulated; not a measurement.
{"formula": "GdICl2", "space_group": "C2/m", "property": "Mössbauer parameters", "of": {"nucleus": "155Gd"}, "method": {"name": "r²SCAN+rVV10", "program": "dft", "known_error": "In our tests its isomer shifts missed 17 measured ones by 0.02 mm/s on average, of a range of 0.7."}, "notes": ["The parameters are for atoms at rest. Velocities are for the γ ray of 86.5 keV. The coupling is eQVzz, for the ground level's tabulated quadrupole moment Q of +1270 mb (Stone, IAEA, INDC(NDS)-0833, 2021).", "The isomer shift is against a source in SmPd₃, from the density at the nucleus by a straight line that is fitted to the measured shifts of 17 sites. Thirteen of those sites are in closely related silicides, and none is in an oxide. In our tests on three metals, Vzz was 0.4 to 1.6 times the measured one.", "Spin–orbit coupling is left out, which can move the gradients at and beside Gd and I. In our tests it moved some heavy elements' by next to nothing, and Bi's in Bi₂Se₃ by over half.", "The gradients are those of the magnetic state, whose order, uneven filling of the orbitals or slight distortion can give a site a gradient or an asymmetry that the structure's symmetry forbids.", "The remaining notes are on the crystal's structure and ground state.", "The gap of a halide in r²SCAN+rVV10 is typically 25 to 35% too narrow, by our tests.", "With spin–orbit coupling a gap in r²SCAN+rVV10 is usually too narrow, so it needn't be nearer the real one than the gap without.", "r²SCAN+rVV10 can choose the wrong magnetic order, or give one to a crystal that really has none."], "structure": {"cell": {"a": 6.818, "b": 13.077, "c": 6.456, "beta": 101.95}, "sites": [["Gd", "4g", 0, 0.168, 0], ["I", "4i", 0.2255, 0, 0.2804], ["Cl", "8j", 0.2755, 0.1896, 0.7638]], "relaxed_in": "r²SCAN+rVV10", "starting_structure": "a calculated one from the Open Quantum Materials Database"}, "values": {"sites": {"Gd": {"isomer_shift_mm_per_s": 0.53, "quadrupole_coupling_mm_per_s": -1.8, "Vzz_1e21_V_per_m2": -4.1, "asymmetry": 0.18, "Vzz_axis": "at 15° to its shortest bond (to Cl)"}}}, "ground_state": {"method": "r²SCAN+rVV10", "program": "dft", "energy_above_hull_meV_per_atom": 46, "magnetic_order": "antiferromagnetic"}, "notes_on_the_results": {"notes": ["No hyperfine field is given, since in our tests at Eu and Gd its contact part was 3 to 8 times the whole measured field."]}, "run_times": {"this_property": ["r²SCAN+rVV10 single point with electric field gradients (8 atoms, 135 k-points, spin-polarised): 75 s on 16 vCPUs (Intel Xeon)."]}}